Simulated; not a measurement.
{"formula": "BaAu2Ge2", "space_group": "I4/mmm", "property": "plasma frequency and Fermi velocity", "method": {"name": "r²SCAN", "program": "The DFT code and BoltzTraP2 26.3.1", "known_error": "In our tests on 28 metals, its plasma frequencies missed the measured ones by 13% in the median and were mostly too high, most of all in the magnets Fe and FeSn, at 1.7 and 2.6 times the measured."}, "notes": ["BoltzTraP2 interpolated the bands from 180 irreducible k-points. The sums over the Fermi surface are at 300 K, without spin–orbit coupling. The plasma frequency is Drude's, unscreened. All electrons are taken to have one mean free path λ, which isn't calculated. Correlations that make electrons heavier are left out."], "caution": "The crystal's structure or ground state is in some doubt; see the notes after the results.", "structure": {"cell": {"a": 4.664, "c": 10.506}, "sites": [["Ba", "2a", 0, 0, 0], ["Au", "4d", 0, 0.5, 0.25], ["Ge", "4e", 0, 0, 0.3746]], "relaxed_in": "r²SCAN", "starting_structure": "a calculated one from the Materials Project"}, "values": {"plasma_frequency_eV": 5.27, "rms_fermi_velocity_1e5_m_per_s": 8.32, "resistivity_times_mean_free_path_1e-16_ohm_m2": 15.0, "lowest_plasma_frequency_eV": 5.03, "highest_plasma_frequency_eV": 5.73, "resistivity_times_mean_free_path_along_best_axis_1e-16_ohm_m2": 13.7, "resistivity_times_mean_free_path_along_worst_axis_1e-16_ohm_m2": 15.8}, "ground_state": {"method": "r²SCAN", "program": "dft", "energy_above_hull_meV_per_atom": 14, "magnetic_order": "none"}, "notes_on_the_results": {"notes": ["The plasma frequency is 5.03 eV in the ab plane and 5.73 along c, with a root mean square of 5.27. On their own k-mesh, these sums have 0.35 states per eV and atom at the Fermi level.", "The resistivity times λ is 15.8 × 10⁻¹⁶ Ω m² in the ab plane and 13.7 along c, with a harmonic mean of 15.0.", "The remaining notes are on the crystal's structure and ground state.", "Another structure of this formula, one built by analogy with a form of BaAu₂Sn₂, in space group P4/nmm, lies 5 meV per atom below the crystal."]}, "run_times": {"this_property": ["r²SCAN single point with band energies, 3 runs (5 atoms, 400 k-points): from 13 s (bands at 66 k-points) to 33 s (bands at 320 k-points) on 4 vCPUs (Intel Xeon), summing to 68 s.", "BoltzTraP2, band interpolation and Boltzmann transport, 2 runs (5 atoms, 3 bands): 10 s (180 irreducible k-points) and 12 s (66 irreducible k-points) on 4 vCPUs (AMD EPYC).", "Together these used 6.0 vCPU-minutes."]}}